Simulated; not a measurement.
{"formula": "AsP2", "space_group": "C2/m", "property": "band gap", "method": {"name": "HSE06, without phonons or spin–orbit coupling", "program": "dft", "known_error": "In our tests HSE06 closed several narrow gaps, of up to 0.3 eV, and an optical one of 0.75 eV. A zero can also be false where the real crystal has a lower symmetry."}, "structure": {"cell": {"a": 13.883, "b": 3.142, "c": 8.013, "beta": 127.44}, "sites": [["As", "4i", 0.111, 0, 0.1006], ["P", "4i", 0.1162, 0, 0.8132], ["P", "4i", 0.4809, 0, 0.618]], "relaxed_in": "r²SCAN+rVV10", "starting_structure": "a calculated one from the Alexandria database"}, "values": {"band_gap_eV": 0.0}, "ground_state": {"method": "r²SCAN+rVV10", "program": "dft", "energy_above_hull_meV_per_atom": 123, "band_gap_eV": 0.0, "magnetic_order": "none"}, "run_times": {"this_property": ["HSE06 single point with band energies (6 atoms, 120 k-points, bands at 8 k-points): 12 s on 16 vCPUs (AMD EPYC)."]}}